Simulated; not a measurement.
{"formula": "La2OSe2", "space_group": "P2_1/c", "property": "band gap", "method": {"name": "HSE06, without phonons or spin–orbit coupling, but for the values that name the coupling", "program": "dft", "known_error": "In our tests on 150 semiconductors to which it gave 1 to 4 eV, HSE06 missed the measured gap by 0.3 eV on average, and was up to about 1 eV too narrow in ionic ones."}, "notes": ["HSE06's band edges were sought on its k-mesh, at points where the ground state's bands lie at or near their edges, and where its own levels pointed to a narrower gap. So a place that symmetry doesn't fix is usually taken from those bands, and is only rough.", "In our tests on 16 gaps under 4 eV, HSE06 with the coupling was 0.2 eV narrower than measured on average, and it can be 1 eV narrower in an ionic crystal.", "Coordinates of k are in the reciprocal axes of the conventional cell."], "values": {"band_gap_eV": 2.97, "gap_type": "indirect", "valence_top_at": "Γ", "conduction_bottom_at": "near k = (0.47, 0.36, 0)", "least_direct_gap_eV": 3.02, "least_direct_gap_at": "near k = (0.49, 0.29, −0.01)", "band_gap_with_spin_orbit_eV": 2.91}, "structure": {"cell": {"a": 9.011, "b": 7.487, "c": 7.453, "beta": 99.47}, "sites": [["La", "4e", 0.0761, 0.1432, 0.3227], ["La", "4e", 0.3563, 0.5524, 0.2448], ["O", "4e", 0.1143, 0.0845, 0.6484], ["Se", "4e", 0.1762, 0.6359, 0.561], ["Se", "4e", 0.4213, 0.2243, 0.4719]], "relaxed_in": "r²SCAN", "starting_structure": "a calculated one from the Materials Project"}, "ground_state": {"method": "r²SCAN", "program": "dft", "energy_above_hull_meV_per_atom": 0, "band_gap_eV": 2.5, "magnetic_order": "none"}, "notes_on_the_results": {"notes": ["The gap with spin–orbit coupling is HSE06's, less the 0.06 eV that the coupling takes from the gap in r²SCAN on this structure."]}, "run_times": {"this_property": ["HSE06 single point with band energies (20 atoms, 3×3×3 k-mesh, bands at 9 k-points): 46 s on 16 vCPUs (AMD EPYC).", "r²SCAN+SOC single point with band energies (20 atoms, 3×3×3 k-mesh, with a search for the band edges over many further k-points): 44 s on 16 vCPUs (AMD EPYC).", "Together these used 24 vCPU-minutes.", "Of these, the runs added for a study of the band edges with spin–orbit coupling (methods run: r²SCAN+SOC) used 12 vCPU-minutes.", "A calculation may also rest on runs that weren't added for it."]}}